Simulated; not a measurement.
{"formula": "CsSnCl3", "space_group": "Pm-3m", "property": "an insulator's band gap by Slater's half-occupation idea, a semilocal stand-in for GW", "method": {"name": "the DFT-1/2 method, starting from the crystal as relaxed in r²SCAN+rVV10", "program": "VASP 6.6.1; Quantum ESPRESSO 7.5 for the free atoms' tabulated potentials", "run_in": "PBEsol-1/2", "in_general": "Ferreira, Marques and Teles's method (2008) adds to PBEsol the change in an atom's potential on losing half an electron, cut off to give the widest gap. It is self-consistent, without spin–orbit coupling. Against Tran and Blaha's measured gaps (2017), ours average 0.3 eV too wide for 32 semiconductors (at worst 1.0), and too narrow for five wide-gap oxides (0.5), seven wide-gap halides (1.0), and copper(I) oxide and halides (0.9). Quantum ESPRESSO's atomic code gives that change in the potential, and VASP the levels. Our own scripts trim the change, add it to the PAW data, choose the shells and radii, and find the band edges.", "caveats": ["Its base functional and its rule for d shells were kept here partly because the alternatives overshot measured gaps further, and this crystal may have been among those compared."]}, "values": {"band_gap_in_PBEsol-1/2_in_eV": 2.18, "excess_of_the_least_direct_gap_over_the_band_gap_in_PBEsol-1/2_in_eV": 0}, "structure": {"cell": {"a": 5.521}, "sites": [["Cs", "1a", 0, 0, 0], ["Sn", "1b", 0.5, 0.5, 0.5], ["Cl", "3c", 0, 0.5, 0.5]], "relaxed_in": "r²SCAN+rVV10", "starting_structure": "a calculated one from the Materials Project"}, "notes_on_the_results": {"notes": ["Band gap in PBEsol-1/2, by VASP, on the structure that r²SCAN+rVV10 gave: 2.18 eV, direct, at R.", "In plain PBEsol, the valence top's projection on the atoms' orbitals is 54% Cl p and 46% Sn s. Half an electron was taken from each of Cl 3p and Sn 5s.", "The radii were scanned on a coarser k-mesh, where plain PBEsol gives a gap of 0.57 eV. Each shell was scanned with the other kept shells corrected. With Cl 3p's potential cut off at 1.37, 1.61 and 1.88 Å, the gap is 2.06, 2.18 and 2.03 eV, against 0.90 without it, so 1.59 Å was taken, at the peak of a curve through those. With Sn 5s's potential cut off at 1.06, 1.24 and 1.46 Å, the gap is 2.10, 2.18 and 2.09 eV, against 1.78 without it, so 1.24 Å was taken.", "With the correction, the projection is 50% Cl p and 50% Sn s at the valence top, and 81% Sn p at the conduction bottom.", "Band gap in r²SCAN+rVV10 itself, by our DFT code in the ground state: 0.81 eV, direct, at R."]}, "run_times": {"this_calculation": ["VASP, PBEsol-1/2 ground state and band-edge search, with the coarser runs that choose the correction (5 atoms, 108 k-points): 99 s on 16 vCPUs (Intel Xeon)."]}}